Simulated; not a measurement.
{"formula": "Sr2AgBiS4", "space_group": "P2/m", "property": "effective masses", "method": {"name": "r²SCAN+rVV10 without spin–orbit coupling or phonons, as the bare bands' conductivity masses, averaged over each edge's carriers at 300 K", "program": "The DFT code and BoltzTraP2 26.3.1", "known_error": "Without spin–orbit coupling, masses in compounds of Tl, Pb, Bi, Po or At can be far off, and in our tests on two lead chalcogenides were about four times the measured ones or more."}, "notes": ["A carrier's mass is the harmonic mean over directions.", "The distance to the next band is the least at one k-point, among the states within 0.1 eV of the edge.", "Spin–orbit coupling on its heavy atoms can change the masses markedly.", "Coordinates of k are in the reciprocal axes of the conventional cell.", "The remaining notes are on the crystal's structure and ground state.", "r²SCAN+rVV10 puts Cu's and Ag's filled d levels too high, so such a compound's gap is typically 0.6 to 1.1 eV too narrow, and can close.", "With spin–orbit coupling a gap in r²SCAN+rVV10 is usually too narrow, so it needn't be nearer the real one than the gap without."], "values": {"electron_mass_mₑ": 0.4, "electron_masses_by_direction_mₑ": {"along b": 0.19, "at 4° from [101]": 0.56, "at 5° from [10−1]": 2.5}, "electron_density_of_states_mass_mₑ": 0.85, "effective_density_of_conduction_states_at_300_K_per_cm3": 2e+19, "conduction_bottom_at": "zone-boundary point k = (0.5, 0, 0)", "distance_to_the_next_conduction_band_eV": 0.91, "hole_mass_mₑ": 0.73, "hole_masses_by_direction_mₑ": {"along b": 0.39, "at 3° from [101]": 0.68, "at 4° from [10−1]": 12}, "hole_density_of_states_mass_mₑ": 1.3, "effective_density_of_valence_states_at_300_K_per_cm3": 3.5e+19, "valence_top_at": "zone-boundary point k = (0.5, 0, 0)", "distance_to_the_next_valence_band_eV": 0.19}, "structure": {"cell": {"a": 7.003, "b": 4.157, "c": 7.197, "beta": 109.83}, "sites": [["Ag", "1a", 0, 0, 0], ["Sr", "1e", 0.5, 0.5, 0], ["Sr", "1g", 0.5, 0, 0.5], ["Bi", "1f", 0, 0.5, 0.5], ["S", "2m", 0.2368, 0, 0.7427], ["S", "2n", 0.2344, 0.5, 0.249]], "relaxed_in": "r²SCAN+rVV10", "starting_structure": "a calculated one from the Alexandria database"}, "ground_state": {"method": "r²SCAN+rVV10", "program": "dft", "energy_above_hull_meV_per_atom": 76, "magnetic_order": "none"}, "run_times": {"this_property": ["r²SCAN+rVV10 single point with band energies, 2 runs (8 atoms, 54 k-points): 8 s (bands at 5 k-points) and 15 s (bands at 78 k-points) on 4 vCPUs (AMD EPYC).", "r²SCAN+rVV10 single point with band energies, 4 runs (8 atoms, 54 k-points): from 7 s (bands at 271 k-points) to 10 s (bands at 320 k-points) on 16 vCPUs (AMD EPYC), summing to 34 s.", "BoltzTraP2, band interpolation and Boltzmann transport (8 atoms, 3 bands, 592 irreducible k-points): 21 s on 4 vCPUs (AMD EPYC).", "Together these used 12 vCPU-minutes."]}}